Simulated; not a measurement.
{"material": "Si₀.₉₃₇₅Sn₀.₀₆₂₅/Si₀.₅₆₂₅Ge₀.₄₃₇₅ on Si(110)", "family": "junctions of silicon, germanium and tin", "design": {"substrate": "Si", "face": "110", "first": "Si0.9375Sn0.0625", "second": "Si0.5625Ge0.4375"}, "junction": "Si₀.₉₃₇₅Sn₀.₀₆₂₅/Si₀.₅₆₂₅Ge₀.₄₃₇₅ on Si(110)", "substrate": "Si", "face": "110", "method": "VASP. Each layer is strained to the substrate's lattice and relaxed in r²SCAN+rVV10. Its band edges are HSE06's, plus the shift that spin–orbit coupling gives the valence edge in r²SCAN. A superlattice of the two, relaxed in r²SCAN, lines them up. An alloy's conduction edge is the centre of its lowest unfolded valley. Its valence edge comes from the centre of its cell's three top levels, split again by the standard three-band formula, with its parents' calculated splitting under this strain and the cell's own strength of spin–orbit coupling.", "check_against_measurements": {"summary": "Against 19 measured junctions on (001), the barrier for holes missed by 0.10 eV on average, which passed narrowly. Most were measured by only one laboratory each, 17 have pure silicon as one side, and only three differ in tin, by up to 10%. The four barriers for electrons all join silicon to alloys with at most 35% germanium, so those in germanium-rich or tin alloys are unchecked, as are junctions of germanium with its tin alloys, the (110) face and the gaps.", "properties": {"barrier for holes": {"bar": "met", "least_change_taken_as_resolved": "0.2 eV"}, "barrier for electrons": {"bar": "missed, with only four measured junctions against the six needed, though those were 0.05 eV off on average", "least_change_taken_as_resolved": "0.2 eV"}}}, "limits": "The atoms are at rest and the interfaces abrupt. Each layer is taken as coherent and uniform, whether or not it could be grown so. This method's gaps are mostly too small, by up to about 0.3 eV in cubic III–V compounds, 0.5 in cubic II–VI ones and 0.9 in ZnO, so it can close a narrow gap that is really open. Against the centre of the top levels in cells of 256 atoms, in r²SCAN without spin–orbit coupling, an alloy's valence edge was mostly within 0.04 eV, but up to 0.12 too low in alloys of very unlike anions, whose highest, partly localised level lay up to 0.18 above it. The small cell also mixes the valleys, so the conduction edge can lie 0.3 eV above the cell's lowest level, and is then uncertain by about 0.1.", "definition": "A barrier is the step in energy that a carrier meets in passing from the first layer into the second, as the mean of the superlattice's two interfaces. For electrons it is the second layer's conduction edge less the first's, and for holes the first layer's valence edge less the second's.", "barriers_eV": {"HSE06": {"electrons": 0.17, "holes": -0.186}, "HSE06 with spin–orbit coupling": {"electrons": 0.17, "holes": -0.197}}, "alignment_as_calculated": "of type II, with electrons in the first layer and holes in the second, whose edges lie 0.58 eV apart, though its smaller barrier is near enough to zero for the method's error to change the type", "first_layer": {"material": "Si0.9375Sn0.0625", "cell": "one special quasirandom structure of 32 atoms", "unstrained_a_by_Vegards_law_A": 5.5, "mean_strain_in_plane_percent": -1.24, "strain_along_growth_axis_percent": 0.61, "mean_tensile_stress_in_plane_GPa": -2.6, "mean_bond_lengths_A": {"Si–Si": 2.348, "Si–Sn": 2.511}, "band_gap_eV": {"HSE06": 0.806, "HSE06 with spin–orbit coupling": 0.778}, "HSE06_valleys_above_conduction_edge_eV": {"Δ": [0.15, 0.16, 0.0], "X": [0.29, 0.25, 0.02], "L": [1.24, 1.25, 1.03, 1.02], "Γ": [2.06]}, "splitting_of_top_two_valence_bands_from_its_parents_under_this_strain_eV": 0.067, "small_cells_own_highest_level_above_the_valence_edge_eV": 0.018, "structure_before_relaxing": {"cell_A": [[7.682, 0.0, 0.0], [0.0, 10.864, 0.0], [0.0, 0.0, 7.836]], "symbols": ["Si", "Si", "Si", "Si", "Si", "Si", "Si", "Si", "Si", "Si", "Si", "Si", "Si", "Sn", "Si", "Si", "Si", "Si", "Si", "Si", "Si", "Si", "Si", "Si", "Si", "Si", "Si", "Si", "Si", "Si", "Si", "Sn"], "positions_A": [[0.0, 0.0, 0.98], [0.0, 1.358, 2.939], [1.92, 2.716, 2.939], [1.92, 4.074, 0.98], [0.0, 0.0, 4.898], [0.0, 1.358, 6.857], [1.92, 2.716, 6.857], [1.92, 4.074, 4.898], [0.0, 5.432, 0.98], [0.0, 6.79, 2.939], [1.92, 8.148, 2.939], [1.92, 9.506, 0.98], [0.0, 5.432, 4.898], [0.0, 6.79, 6.857], [1.92, 8.148, 6.857], [1.92, 9.506, 4.898], [3.841, 0.0, 0.98], [3.841, 1.358, 2.939], [5.762, 2.716, 2.939], [5.762, 4.074, 0.98], [3.841, 0.0, 4.898], [3.841, 1.358, 6.857], [5.762, 2.716, 6.857], [5.762, 4.074, 4.898], [3.841, 5.432, 0.98], [3.841, 6.79, 2.939], [5.762, 8.148, 2.939], [5.762, 9.506, 0.98], [3.841, 5.432, 4.898], [3.841, 6.79, 6.857], [5.762, 8.148, 6.857], [5.762, 9.506, 4.898]]}, "structure_after_relaxing": {"cell_A": [[7.682, 0.0, 0.0], [0.0, 10.864, 0.0], [0.0, 0.0, 7.826]], "symbols": ["Si", "Si", "Si", "Si", "Si", "Si", "Si", "Si", "Si", "Si", "Si", "Si", "Si", "Sn", "Si", "Si", "Si", "Si", "Si", "Si", "Si", "Si", "Si", "Si", "Si", "Si", "Si", "Si", "Si", "Si", "Si", "Sn"], "positions_A": [[0.004, 0.007, 0.979], [0.019, 1.378, 2.918], [1.941, 2.722, 2.917], [1.938, 4.035, 0.995], [0.114, 0.104, 4.892], [0.019, 1.379, 6.866], [1.92, 2.749, 6.864], [1.939, 4.044, 4.871], [0.016, 5.311, 1.092], [0.023, 6.752, 2.911], [1.927, 8.156, 2.93], [1.939, 9.529, 0.995], [-0.002, 5.343, 4.772], [0.021, 6.753, 6.862], [2.033, 8.261, 6.845], [1.943, 9.535, 4.87], [3.838, 0.034, 1.001], [3.825, 1.377, 2.92], [5.743, 2.696, 2.935], [5.739, 4.038, 0.996], [3.733, 0.133, 4.878], [3.824, 1.383, 6.868], [5.763, 2.723, 6.846], [5.741, 4.041, 4.871], [3.817, 5.412, 0.98], [3.822, 6.754, 2.915], [5.762, 8.05, 2.817], [5.742, 9.528, 1.006], [3.84, 5.441, 4.889], [3.812, 6.76, 6.868], [5.64, 8.155, 6.975], [5.748, 9.514, 4.872]]}}, "second_layer": {"material": "Si0.5625Ge0.4375", "cell": "one special quasirandom structure of 32 atoms", "unstrained_a_by_Vegards_law_A": 5.527, "mean_strain_in_plane_percent": -1.72, "strain_along_growth_axis_percent": 0.63, "mean_tensile_stress_in_plane_GPa": -3.4, "mean_bond_lengths_A": {"Ge–Ge": 2.417, "Si–Ge": 2.374, "Si–Si": 2.339}, "band_gap_eV": {"HSE06": 0.79, "HSE06 with spin–orbit coupling": 0.752}, "HSE06_valleys_above_conduction_edge_eV": {"Δ": [0.18, 0.18, 0.0], "X": [0.3, 0.3, 0.03], "L": [0.94, 0.94, 0.64, 0.63], "Γ": [1.94]}, "splitting_of_top_two_valence_bands_from_its_parents_under_this_strain_eV": 0.087, "small_cells_own_highest_level_above_the_valence_edge_eV": -0.016, "structure_before_relaxing": {"cell_A": [[7.682, 0.0, 0.0], [0.0, 10.864, 0.0], [0.0, 0.0, 7.898]], "symbols": ["Si", "Si", "Ge", "Si", "Si", "Si", "Si", "Si", "Si", "Si", "Ge", "Si", "Si", "Ge", "Si", "Ge", "Ge", "Si", "Si", "Si", "Ge", "Ge", "Si", "Ge", "Ge", "Ge", "Si", "Ge", "Ge", "Ge", "Si", "Ge"], "positions_A": [[0.0, 0.0, 0.987], [0.0, 1.358, 2.962], [1.92, 2.716, 2.962], [1.92, 4.074, 0.987], [0.0, 0.0, 4.936], [0.0, 1.358, 6.911], [1.92, 2.716, 6.911], [1.92, 4.074, 4.936], [0.0, 5.432, 0.987], [0.0, 6.79, 2.962], [1.92, 8.148, 2.962], [1.92, 9.506, 0.987], [0.0, 5.432, 4.936], [0.0, 6.79, 6.911], [1.92, 8.148, 6.911], [1.92, 9.506, 4.936], [3.841, 0.0, 0.987], [3.841, 1.358, 2.962], [5.762, 2.716, 2.962], [5.762, 4.074, 0.987], [3.841, 0.0, 4.936], [3.841, 1.358, 6.911], [5.762, 2.716, 6.911], [5.762, 4.074, 4.936], [3.841, 5.432, 0.987], [3.841, 6.79, 2.962], [5.762, 8.148, 2.962], [5.762, 9.506, 0.987], [3.841, 5.432, 4.936], [3.841, 6.79, 6.911], [5.762, 8.148, 6.911], [5.762, 9.506, 4.936]]}, "structure_after_relaxing": {"cell_A": [[7.682, 0.0, 0.0], [0.0, 10.864, 0.0], [0.0, 0.0, 7.865]], "symbols": ["Si", "Si", "Ge", "Si", "Si", "Si", "Si", "Si", "Si", "Si", "Ge", "Si", "Si", "Ge", "Si", "Ge", "Ge", "Si", "Si", "Si", "Ge", "Ge", "Si", "Ge", "Ge", "Ge", "Si", "Ge", "Ge", "Ge", "Si", "Ge"], "positions_A": [[0.02, 0.034, 0.977], [-0.015, 1.329, 2.942], [1.907, 2.727, 2.95], [1.884, 4.061, 0.966], [-0.008, 0.059, 4.921], [0.002, 1.354, 6.888], [1.876, 2.75, 6.883], [1.884, 4.062, 4.934], [-0.007, 5.415, 1.004], [-0.017, 6.738, 2.944], [1.874, 8.16, 2.919], [1.885, 9.516, 0.964], [0.02, 5.441, 4.896], [0.003, 6.763, 6.89], [1.903, 8.182, 6.91], [1.884, 9.515, 4.935], [3.822, 0.008, 1.004], [3.858, 1.38, 2.941], [5.777, 2.697, 2.921], [5.798, 4.035, 0.986], [3.85, 0.035, 4.893], [3.839, 1.409, 6.889], [5.804, 2.726, 6.91], [5.799, 4.032, 4.912], [3.847, 5.388, 0.976], [3.856, 6.791, 2.943], [5.803, 8.128, 2.949], [5.801, 9.484, 0.987], [3.82, 5.415, 4.925], [3.838, 6.821, 6.891], [5.778, 8.156, 6.883], [5.801, 9.484, 4.913]]}}, "superlattice_before_relaxing": {"cell_A": [[7.682, 0.0, 0.0], [0.0, 10.864, 0.0], [0.0, 0.0, 31.382]], "symbols": ["Si", "Si", "Si", "Si", "Si", "Si", "Si", "Si", "Si", "Si", "Si", "Si", "Si", "Sn", "Si", "Si", "Si", "Si", "Si", "Si", "Si", "Si", "Si", "Si", "Si", "Si", "Si", "Si", "Si", "Si", "Si", "Sn", "Si", "Si", "Si", "Si", "Si", "Si", "Si", "Si", "Si", "Si", "Si", "Si", "Si", "Sn", "Si", "Si", "Si", "Si", "Si", "Si", "Si", "Si", "Si", "Si", "Si", "Si", "Si", "Si", "Si", "Si", "Si", "Sn", "Si", "Si", "Ge", "Si", "Si", "Si", "Si", "Si", "Si", "Si", "Ge", "Si", "Si", "Ge", "Si", "Ge", "Ge", "Si", "Si", "Si", "Ge", "Ge", "Si", "Ge", "Ge", "Ge", "Si", "Ge", "Ge", "Ge", "Si", "Ge", "Si", "Si", "Ge", "Si", "Si", "Si", "Si", "Si", "Si", "Si", "Ge", "Si", "Si", "Ge", "Si", "Ge", "Ge", "Si", "Si", "Si", "Ge", "Ge", "Si", "Ge", "Ge", "Ge", "Si", "Ge", "Ge", "Ge", "Si", "Ge"], "positions_A": [[0.004, 0.007, 0.979], [0.019, 1.378, 2.918], [1.941, 2.722, 2.917], [1.938, 4.035, 0.995], [0.114, 0.104, 4.892], [0.019, 1.379, 6.866], [1.92, 2.749, 6.864], [1.939, 4.044, 4.871], [0.016, 5.311, 1.092], [0.023, 6.752, 2.911], [1.927, 8.156, 2.93], [1.939, 9.529, 0.995], [7.68, 5.343, 4.772], [0.021, 6.753, 6.862], [2.033, 8.261, 6.845], [1.943, 9.535, 4.87], [3.838, 0.034, 1.001], [3.825, 1.377, 2.92], [5.743, 2.696, 2.935], [5.739, 4.038, 0.996], [3.733, 0.133, 4.878], [3.824, 1.383, 6.868], [5.763, 2.723, 6.846], [5.741, 4.041, 4.871], [3.817, 5.412, 0.98], [3.822, 6.754, 2.915], [5.762, 8.05, 2.817], [5.742, 9.528, 1.006], [3.84, 5.441, 4.889], [3.812, 6.76, 6.868], [5.64, 8.155, 6.975], [5.748, 9.514, 4.872], [0.004, 0.007, 8.805], [0.019, 1.378, 10.744], [1.941, 2.722, 10.743], [1.938, 4.035, 8.821], [0.114, 0.104, 12.718], [0.019, 1.379, 14.691], [1.92, 2.749, 14.69], [1.939, 4.044, 12.697], [0.016, 5.311, 8.918], [0.023, 6.752, 10.737], [1.927, 8.156, 10.755], [1.939, 9.529, 8.82], [7.68, 5.343, 12.598], [0.021, 6.753, 14.688], [2.033, 8.261, 14.671], [1.943, 9.535, 12.696], [3.838, 0.034, 8.827], [3.825, 1.377, 10.746], [5.743, 2.696, 10.761], [5.739, 4.038, 8.822], [3.733, 0.133, 12.704], [3.824, 1.383, 14.694], [5.763, 2.723, 14.672], [5.741, 4.041, 12.697], [3.817, 5.412, 8.806], [3.822, 6.754, 10.741], [5.762, 8.05, 10.643], [5.742, 9.528, 8.832], [3.84, 5.441, 12.715], [3.812, 6.76, 14.694], [5.64, 8.155, 14.801], [5.748, 9.514, 12.698], [0.02, 0.034, 16.629], [7.667, 1.329, 18.594], [1.907, 2.727, 18.602], [1.884, 4.061, 16.618], [7.674, 0.059, 20.573], [0.002, 1.354, 22.54], [1.876, 2.75, 22.535], [1.884, 4.062, 20.585], [7.675, 5.415, 16.656], [7.665, 6.738, 18.595], [1.874, 8.16, 18.571], [1.885, 9.516, 16.616], [0.02, 5.441, 20.548], [0.003, 6.763, 22.541], [1.903, 8.182, 22.561], [1.884, 9.515, 20.587], [3.822, 0.008, 16.656], [3.858, 1.38, 18.592], [5.777, 2.697, 18.573], [5.798, 4.035, 16.638], [3.85, 0.035, 20.545], [3.839, 1.409, 22.541], [5.804, 2.726, 22.562], [5.799, 4.032, 20.564], [3.847, 5.388, 16.628], [3.856, 6.791, 18.595], [5.803, 8.128, 18.601], [5.801, 9.484, 16.638], [3.82, 5.415, 20.577], [3.838, 6.821, 22.543], [5.778, 8.156, 22.535], [5.801, 9.484, 20.564], [0.02, 0.034, 24.494], [7.667, 1.329, 26.46], [1.907, 2.727, 26.467], [1.884, 4.061, 24.484], [7.674, 0.059, 28.438], [0.002, 1.354, 30.406], [1.876, 2.75, 30.4], [1.884, 4.062, 28.451], [7.675, 5.415, 24.522], [7.665, 6.738, 26.461], [1.874, 8.16, 26.437], [1.885, 9.516, 24.481], [0.02, 5.441, 28.413], [0.003, 6.763, 30.407], [1.903, 8.182, 30.427], [1.884, 9.515, 28.452], [3.822, 0.008, 24.521], [3.858, 1.38, 26.458], [5.777, 2.697, 26.438], [5.798, 4.035, 24.503], [3.85, 0.035, 28.41], [3.839, 1.409, 30.406], [5.804, 2.726, 30.427], [5.799, 4.032, 28.429], [3.847, 5.388, 24.493], [3.856, 6.791, 26.46], [5.803, 8.128, 26.466], [5.801, 9.484, 24.504], [3.82, 5.415, 28.443], [3.838, 6.821, 30.409], [5.778, 8.156, 30.4], [5.801, 9.484, 28.43]]}, "superlattice_after_relaxing": {"cell_A": [[7.682, 0.0, 0.0], [0.0, 10.864, 0.0], [0.0, 0.0, 31.382]], "symbols": ["Si", "Si", "Si", "Si", "Si", "Si", "Si", "Si", "Si", "Si", "Si", "Si", "Si", "Sn", "Si", "Si", "Si", "Si", "Si", "Si", "Si", "Si", "Si", "Si", "Si", "Si", "Si", "Si", "Si", "Si", "Si", "Sn", "Si", "Si", "Si", "Si", "Si", "Si", "Si", "Si", "Si", "Si", "Si", "Si", "Si", "Sn", "Si", "Si", "Si", "Si", "Si", "Si", "Si", "Si", "Si", "Si", "Si", "Si", "Si", "Si", "Si", "Si", "Si", "Sn", "Si", "Si", "Ge", "Si", "Si", "Si", "Si", "Si", "Si", "Si", "Ge", "Si", "Si", "Ge", "Si", "Ge", "Ge", "Si", "Si", "Si", "Ge", "Ge", "Si", "Ge", "Ge", "Ge", "Si", "Ge", "Ge", "Ge", "Si", "Ge", "Si", "Si", "Ge", "Si", "Si", "Si", "Si", "Si", "Si", "Si", "Ge", "Si", "Si", "Ge", "Si", "Ge", "Ge", "Si", "Si", "Si", "Ge", "Ge", "Si", "Ge", "Ge", "Ge", "Si", "Ge", "Ge", "Ge", "Si", "Ge"], "positions_A": [[0.006, 0.004, 1.008], [0.024, 1.39, 2.924], [1.933, 2.746, 2.881], [1.913, 4.066, 0.95], [0.118, 0.108, 4.887], [0.019, 1.383, 6.857], [1.919, 2.754, 6.849], [1.944, 4.044, 4.852], [0.015, 5.413, 0.963], [0.028, 6.753, 2.871], [1.925, 8.151, 2.949], [1.912, 9.498, 1.015], [7.681, 5.332, 4.729], [0.021, 6.759, 6.82], [2.035, 8.267, 6.835], [1.951, 9.547, 4.869], [3.839, -0.034, 1.016], [3.822, 1.385, 2.886], [5.753, 2.706, 2.926], [5.773, 4.074, 1.007], [3.732, 0.158, 4.859], [3.825, 1.393, 6.855], [5.766, 2.728, 6.839], [5.739, 4.039, 4.866], [3.83, 5.397, 1.012], [3.82, 6.749, 2.927], [5.763, 8.038, 2.783], [5.773, 9.501, 0.956], [3.843, 5.442, 4.893], [3.814, 6.768, 6.859], [5.64, 8.167, 6.942], [5.743, 9.528, 4.83], [0.004, 0.013, 8.791], [0.018, 1.384, 10.726], [1.94, 2.726, 10.724], [1.936, 4.046, 8.804], [0.117, 0.108, 12.695], [0.022, 1.392, 14.657], [1.906, 2.781, 14.675], [1.935, 4.057, 12.671], [0.015, 5.328, 8.894], [0.02, 6.769, 10.719], [1.927, 8.164, 10.732], [1.939, 9.536, 8.804], [7.683, 5.355, 12.581], [0.03, 6.73, 14.703], [2.025, 8.264, 14.64], [1.941, 9.539, 12.669], [3.839, 0.038, 8.805], [3.826, 1.382, 10.722], [5.744, 2.704, 10.742], [5.742, 4.048, 8.807], [3.728, 0.141, 12.683], [3.816, 1.429, 14.644], [5.772, 2.731, 14.632], [5.744, 4.058, 12.67], [3.819, 5.419, 8.789], [3.823, 6.766, 10.712], [5.759, 8.067, 10.632], [5.744, 9.533, 8.809], [3.838, 5.449, 12.674], [3.807, 6.771, 14.636], [5.649, 8.127, 14.792], [5.748, 9.522, 12.705], [0.017, 0.037, 16.599], [7.662, 1.315, 18.587], [1.913, 2.698, 18.639], [1.906, 4.025, 16.666], [7.67, 0.055, 20.578], [0.002, 1.349, 22.549], [1.875, 2.745, 22.55], [1.878, 4.059, 20.603], [7.675, 5.311, 16.791], [7.661, 6.738, 18.638], [1.873, 8.165, 18.548], [1.912, 9.547, 16.593], [0.022, 5.45, 20.588], [0.004, 6.756, 22.581], [1.901, 8.176, 22.575], [1.875, 9.5, 20.588], [3.818, 0.082, 16.636], [3.86, 1.369, 18.626], [5.766, 2.685, 18.58], [5.763, 3.997, 16.628], [3.85, 0.009, 20.564], [3.837, 1.401, 22.552], [5.804, 2.722, 22.568], [5.804, 4.034, 20.567], [3.831, 5.399, 16.593], [3.857, 6.795, 18.579], [5.8, 8.138, 18.634], [5.767, 9.516, 16.691], [3.817, 5.412, 20.571], [3.836, 6.812, 22.552], [5.779, 8.146, 22.566], [5.805, 9.471, 20.603], [0.021, 0.03, 24.508], [7.669, 1.323, 26.478], [1.907, 2.724, 26.486], [1.885, 4.05, 24.501], [7.67, 0.057, 28.461], [-0.003, 1.341, 30.44], [1.887, 2.719, 30.416], [1.887, 4.048, 28.477], [7.676, 5.401, 24.545], [7.667, 6.723, 26.478], [1.872, 8.154, 26.46], [1.885, 9.51, 24.498], [0.019, 5.43, 28.429], [-0.001, 6.779, 30.398], [1.911, 8.178, 30.457], [1.886, 9.514, 28.48], [3.821, 0.005, 24.542], [3.857, 1.378, 26.479], [5.779, 2.691, 26.455], [5.797, 4.025, 24.518], [3.855, 0.03, 28.43], [3.845, 1.366, 30.458], [5.796, 2.72, 30.468], [5.799, 4.015, 28.456], [3.846, 5.38, 24.511], [3.855, 6.781, 26.489], [5.806, 8.115, 26.479], [5.801, 9.479, 24.526], [3.823, 5.409, 28.485], [3.845, 6.809, 30.471], [5.773, 8.181, 30.414], [5.801, 9.476, 28.43]]}, "run_times": ["r²SCAN+rVV10 relaxation of a strained layer in VASP, 2 runs (32 atoms): 843 to 1,035 s each on 16 vCPUs (Intel Xeon).", "r²SCAN and HSE06 levels of a strained layer in VASP, 2 runs (32 atoms): 399 to 1,593 s each on 16 vCPUs (AMD EPYC).", "r²SCAN levels of a strained layer, without and with spin–orbit coupling, in VASP, 2 runs (32 atoms): 296 to 510 s each on 16 vCPUs (Intel Xeon).", "r²SCAN relaxation of the superlattice in VASP (128 atoms): 1,040 s on 60 vCPUs (AMD EPYC)."]}